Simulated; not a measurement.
{"formula": "Rb2NaNpBr6", "space_group": "P2_1/c", "property": "electric field gradients and quadrupole couplings", "method": {"name": "r²SCAN+U (U = 1 eV on Np)", "program": "dft", "known_error": "In our tests on 74 crystals, none a known magnet or with a U, 83 quadrupole couplings lay typically 10% from the measured ones, but small ones can be far off, and in four salts with nearly degenerate d orbitals Fe's Mössbauer splittings were mostly 1.6 to 3 times too large."}, "notes": ["The gradients are for atoms at rest. Vzz is the tensor's principal value of largest size. A coupling is the size of eQVzz/h, for the isotope's tabulated quadrupole moment Q (Stone, IAEA, INDC(NDS)-0833, 2021). A site's number counts its element's sites in the structure's order.", "Spin–orbit coupling is left out, which can move the gradients at and beside Np. In our tests it moved some heavy elements' by next to nothing, and Bi's in Bi₂Se₃ by over half.", "The gradients are those of the magnetic state, whose order, uneven filling of the orbitals or slight distortion can give a site a gradient or an asymmetry that the structure's symmetry forbids. Where it makes a site's atoms differ, the largest is given. An NQR line leaves out the hyperfine field of that order, which would split it.", "The remaining notes are on the crystal's structure and ground state.", "The ground state's moments on neptunium are the spins alone, without the orbital moments that spin–orbit coupling brings. The real moments on neptunium, and their order, may be quite different, or they may vanish.", "With spin–orbit coupling a gap in r²SCAN+U is usually too narrow, so it needn't be nearer the real one than the gap without.", "r²SCAN+U can choose the wrong magnetic order, or give one to a crystal that really has none."], "caution": "Some of these results are doubtful; see the notes after them.", "structure": {"cell": {"a": 7.783, "b": 8.259, "c": 13.646, "beta": 124.29}, "sites": [["Rb", "4e", 0.2264, 0.0722, 0.7505], ["Na", "2a", 0, 0, 0], ["Np", "2d", 0.5, 0, 0.5], ["Br", "4e", 0.1509, 0.1962, 0.4526], ["Br", "4e", 0.2659, 0.7033, 0.4568], ["Br", "4e", 0.3406, 0.0225, 0.2508]], "relaxed_in": "r²SCAN+U (U = 1 eV on Np)", "starting_structure": "a calculated one from the Alexandria database"}, "values": {"sites": {"Rb": {"Vzz_1e21_V_per_m2": -1.26, "asymmetry": 0.18, "isotope": "87Rb", "quadrupole_coupling_size_MHz": 4.08, "highest_NQR_line_MHz": 2.05}, "Na": {"Vzz_1e21_V_per_m2": -0.142, "asymmetry": 0.98, "isotope": "23Na", "quadrupole_coupling_size_MHz": 0.358, "highest_NQR_line_MHz": 0.206}, "Np": {"Vzz_1e21_V_per_m2": null}, "Br1": {"Vzz_1e21_V_per_m2": 7.44, "asymmetry": 0.25, "Vzz_axis": "towards a neighbouring Np", "isotope": "79Br", "quadrupole_coupling_size_MHz": 55.5, "highest_NQR_line_MHz": 28.0}, "Br2": {"Vzz_1e21_V_per_m2": 8.0, "asymmetry": 0.35, "Vzz_axis": "towards a neighbouring Np", "isotope": "79Br", "quadrupole_coupling_size_MHz": 59.7, "highest_NQR_line_MHz": 30.5}, "Br3": {"Vzz_1e21_V_per_m2": 7.84, "asymmetry": 0.34, "Vzz_axis": "towards a neighbouring Np", "isotope": "79Br", "quadrupole_coupling_size_MHz": 58.5, "highest_NQR_line_MHz": 29.8}}}, "ground_state": {"method": "r²SCAN+U", "program": "dft", "energy_above_hull_meV_per_atom": 16, "magnetic_order": "ferromagnetic", "kind_of_order_is_decided_in_this_method": false}, "notes_on_the_results": {"notes": ["In 10²¹ V/m², Vzz comes out as −7.26 (asymmetry 0.40) at Np. That isn't given as a value, since the f shell may be partly filled, and this calculation can't be relied on for which of its orbitals are filled.", "By Löwdin's projections, Br1's p orbital along the axis of Vzz holds 1.79 electrons, and the two across it 1.89 each on average; Br2's p orbital along the axis of Vzz holds 1.79 electrons, and the two across it 1.89 each on average; Br3's p orbital along the axis of Vzz holds 1.79 electrons, and the two across it 1.89 each on average. These counts move charge from anions to cations, so they compare only between sites with like neighbours, and to about 0.03 electron. In our tests an imbalance of under 0.2 electron followed the gradient poorly.", "Where the asymmetry is near 1, Vzz's sign and axis say little.", "The remaining notes are on the crystal's structure and ground state.", "The magnetic order is undecided, since the lowest states are too close to rank with confidence. The spins lie 7.8 Å or more apart and hardly couple, so they would be paramagnetic at all but the lowest temperatures.", "The electrons with a U may settle in several states, and this is the lowest that a search found in this cell."]}, "run_times": {"this_property": ["r²SCAN+U single point with electric field gradients (20 atoms, 72 k-points, spin-polarised): 71 s on 16 vCPUs (Intel Xeon).", "r²SCAN+U single point (20 atoms, 72 k-points, spin-polarised): 99 s on 16 vCPUs (Intel Xeon).", "Together these used 45 vCPU-minutes."]}}